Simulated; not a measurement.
{"step": "CH2C(CH2)N* → CH2CN* + CH2*", "face": "HfN(100)", "about": "Part of a network of reactions for the thermal atomic layer deposition of HfN on itself. The slab was cut from the crystal at rev-vdW-DF2's lattice (a = 4.529 Å), and is 6.9 Å thick, with its lowest 50% of atoms held and Hf and N outermost. In rev-vdW-DF2 it had the lowest surface energy of 6 endings with the film's own formula, of 6 low-index faces that aren't polar, each in its smallest cell. In rev-vdW-DF2's tests of this slab with Cl, CO and an adatom, a finer k-mesh than the energies' moved an energy of adsorption by up to 0.02 eV (1.1%), a wider cell (where the site was the same) by 0.01 eV (0.6%), and more held layers by 0.07 eV (3.0%), where the percentages are of those energies' mean size. Its low work function can bring the program's warning of density in the vacuum, but 7.5 Å more vacuum moved the energies of NH₃, NH₂ and Br by at most 0.001 eV (0.1% of their binding). Vibrations are taken on a rigid slab, so by the reduced mass the stretch of a bond to one of its N, other than H's, can be a quarter or more too low.", "method": "Plane-wave PAW DFT in our DFT code. rev-vdW-DF2 made the structures and vibrations, from starts that learned potentials proposed, and r²SCAN+rVV10, optB88-vdW and RPBE are single points on those structures. optB88-vdW is close kin to rev-vdW-DF2, so their agreement shows little, and RPBE has no dispersion, so it binds large fragments too weakly. A star marks what is adsorbed. Each fragment is alone in its cell on a clean face, where a film that grows is crowded and rough. Energies are electronic, with no zero-point energy unless they say so. The slab is Hf40N40, with its lowest 40 atoms held, in a cell of 1.03 nm² by 22.5 Å, with a dipole correction. Its k-mesh is 2×2 shifted for structures and 3×3 for energies, which are extrapolated from a Gaussian smearing of 0.2 eV. Each energy had a search for lower electronic states. rev-vdW-DF2's also tested for a magnet, and the other methods have spin only where it found one. Wavenumbers are with the slab held still, so by the reduced mass the stretch of a bond to one of its atoms is too low, by up to about half where that atom is much the lighter. Reactants and products are each at their lowest found, and apart, from runs that aren't among those timed here. Atoms count as bonded within 1.22 times the sum of their covalent radii plus 0.1 Å, and hollows of different stacking aren't told apart.", "search": "The learned potential PET-MAD began 18 scans and 40 guesses with the bonds half made, and refined the lowest, which it also tried at 24 other places. Another learned potential climbed from 32 copies of the lowest tops. DFT tried 2 of the lowest paths, and a lower one may exist. Moves between sites and conformers are taken to be faster than the step. One calculator jumped between all these structures, which is the likely cause of any warning on its trajectory's energy.", "known_errors": ["Against 15 barriers of small molecules on Ru, Rh, Ir and NiAl, derived from measurements (three are those of functionals that match molecular beams, one of them RPBE), the mean absolute error was 0.41 eV (46% of the mean size) in rev-vdW-DF2, 0.50 (55%) in r²SCAN+rVV10, 0.35 (39%) in optB88-vdW and 0.16 (18%) in RPBE. On average rev-vdW-DF2 put the 7 from the gas 0.56 eV (77%) too low, the 5 splittings on the surface 0.29 eV (31%) too low and the 3 recombinations 0.28 eV (22%) too high. In rev-vdW-DF2, 29 differences between them of over 0.2 eV (0.87 on average) were 58% off, and 86% had the right sign. So rev-vdW-DF2 missed our pass mark (0.2 eV and 25%, with differences under 50% off and 85% right in sign). RPBE met it. Trends between faces are barely tested. No measured case had a halogen, a precursor or a large ligand, or was on Mo or a silicide.", "A random 162 steps were searched again on PET-MAD alone, about three times as hard and from another seed. In rev-vdW-DF2 its top was over 0.1 eV lower (about 14% of a typical barrier) in 24, and that much higher in 11. Only 10 of the lower ones were converged saddles that lead to the products, and those were at most 0.5 eV lower.", "As a test of the program alone, VASP made r²SCAN+rVV10 single points on the same structures for 1099 steps of smaller fragments without spin. Its barriers differed from our DFT code's by a mean 0.004 eV (0.6% of their mean size), and by at most 0.03."], "outcome": "The top is a saddle that was converged on DFT's forces, with a negative curvature along its mode. DFT relaxations from its two sides gave the structures before and after it. Those could stop at 0.05 eV/Å, so either may be a shelf and no true minimum.", "top_above_the_reactants_eV": {"rev-vdW-DF2": 1.44, "r²SCAN+rVV10": 1.51, "optB88-vdW": 1.41, "RPBE": 1.35, "range": "0.16 eV, 11% of their mean size (0.10 eV without RPBE)"}, "reaction_energy_eV": {"rev-vdW-DF2": 0.64, "r²SCAN+rVV10": 0.61, "optB88-vdW": 0.59, "RPBE": 0.4, "range": "0.24 eV, 43% of their mean size (0.05 eV without RPBE)", "signs": "agree"}, "rates": {"about": "By transition-state theory, at kT/h over the highest in free energy of the top and the two sides, with no tunnelling, diffusion or count of equivalent paths. Where two fragments meet, a constant is per site, and is to be multiplied by both coverages. The adsorbate's atoms vibrate harmonically on a rigid slab, with imaginary modes and those under 50 cm⁻¹ raised to that, which understates the entropy of what is loosely bound.", "°C": [200, 300, 400], "forward": {"rev-vdW-DF2_zero_point_change_to_the_top_eV": -0.1, "rev-vdW-DF2_prefactor_over_the_top_at_300_°C_per_s": "2.6e+13", "log10_rate_constant_per_s": {"rev-vdW-DF2": [-1.0, 1.6, 3.4], "r²SCAN+rVV10": [-1.8, 1.0, 2.9], "optB88-vdW": [-0.7, 1.9, 3.7], "RPBE": [0.0, 2.4, 4.1], "range": [1.8, 1.4, 1.2], "range_without_RPBE": [1.1, 0.9, 0.8]}}, "backward": {"rev-vdW-DF2_zero_point_change_to_the_top_eV": 0.01, "rev-vdW-DF2_prefactor_over_the_top_at_300_°C_per_s": "2.1e+12", "log10_rate_constant_per_s": {"rev-vdW-DF2": [3.7, 5.2, 6.3], "r²SCAN+rVV10": [2.6, 4.3, 5.5], "optB88-vdW": [3.5, 5.0, 6.1], "RPBE": [2.2, 3.9, 5.2], "range": [1.5, 1.3, 1.1], "range_without_RPBE": [1.1, 0.9, 0.8]}}}, "in_rev-vdW-DF2": {"apart": {"CH2C(CH2)N*": "C to 1 Hf (×2); N to 2 Hf", "CH2*": "C to 2 Hf", "CH2CN*": "C to 1 Hf; N to 1 Hf"}, "along_the_path": {"before": {"eV_against_the_top_on_the_structures_mesh": -1.28, "parting_C4–C5_Å": 1.48, "bonded": "C to 1 Hf (×2); N to 1 Hf"}, "top": {"eV_against_the_top_on_the_structures_mesh": 0.0, "parting_C4–C5_Å": 2.28, "bonded": "C to 1 Hf (×2); C to 2 Hf; N to 1 Hf"}, "after": {"eV_against_the_top_on_the_structures_mesh": -0.3, "parting_C4–C5_Å": 3.13, "bonded": "C to 1 Hf; C to 2 Hf; N to 1 Hf"}}, "at_the_top": {"bonds_to_the_slab_Å": {"C1–Hf(s)": [2.46], "C4–Hf(s)": [2.5], "C5–Hf(s)": [2.28, 2.49], "N8–Hf(s)": [2.14]}, "own_bonds_Å": {"C1–H2": 1.09, "C1–H3": 1.1, "C1–C4": 1.4, "C5–H6": 1.11, "C5–H7": 1.1, "C4–N8": 1.23}, "bader_charge_e": -1.7, "bader_charges_e": {"C1": -0.22, "H2": 0.03, "H3": -0.02, "C4": 0.65, "C5": -0.74, "H6": -0.04, "H7": -0.01, "N8": -1.36}, "work_function_eV": {"clean": 2.87, "with_it": 3.48}, "d_band_centre_of_the_bonded_atoms_when_clean_eV": 1.44, "largest_move_of_a_slab_atom_Å": 0.41, "wavenumbers_cm-1": "250i 132 149 179 256 320 368 409 470 512 545 650 756 767 786 1018 1055 1291 1378 1777 2902 2914 2972 3096", "structure_Å": "C1 0.00 0.00 2.52; H2 0.63 -0.73 3.03; H3 -1.08 -0.10 2.73; C4 0.47 1.31 2.39; C5 2.64 0.79 1.98; H6 2.80 -0.06 2.67; H7 2.71 1.73 2.57; N8 0.16 2.47 2.10; Hf(s) 0.98 0.10 0.26; Hf(s) 3.89 1.06 0.09; Hf(s) -0.10 3.11 0.07"}}, "run_times": ["a search for a fragment's poses with the learned potential PET-MAD (88 atoms): 412 s on 16 vCPUs (AMD EPYC).", "a search for a step's saddles with the learned potential PET-MAD (88 atoms): 389 s on 16 vCPUs (Intel Xeon).", "rev-vdW-DF2 search for a saddle and its ends in our DFT code, with the learned potential PET-MAD choosing the steps (88 atoms): 1,031 s on 16 vCPUs (Intel Xeon).", "rev-vdW-DF2 relaxation of a slab in our DFT code (80 atoms): 41 s on 16 vCPUs (AMD EPYC).", "rev-vdW-DF2 single point on a slab in our DFT code, with a search for lower electronic states, 3 runs (80 to 88 atoms): 29 to 457 s each on 16 vCPUs (AMD EPYC).", "r²SCAN+rVV10 single point on a slab in our DFT code, with a search for lower electronic states, 2 runs (80 to 88 atoms): 399 to 687 s each on 16 vCPUs (Intel Xeon).", "optB88-vdW single point on a slab in our DFT code, with a search for lower electronic states, 2 runs (80 to 88 atoms): 73 to 164 s each on 16 vCPUs (Intel Xeon).", "RPBE single point on a slab in our DFT code, with a search for lower electronic states, 2 runs (80 to 88 atoms): 51 to 79 s each on 16 vCPUs (AMD EPYC).", "searches for saddles and their ends with a learned potential, and not DFT (88 atoms): 21 s on one shared H100.", "rev-vdW-DF2 force constants of an adsorbate by finite differences in our DFT code, 2 runs (88 atoms): 447 to 550 s each on 16 vCPUs (AMD EPYC)."]}